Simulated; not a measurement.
{"film": "amorphous In₂O₃", "defect": "an oxygen vacancy", "method": "Plane-wave PAW DFT in VASP 6.6.1, with the potentials In_d, Ga_d_GW, Zn, O and H, at 450 eV, in a periodic amorphous cell of about 72 metal atoms, made self-consistent at the one k-point (¼, ¼, ¼). Each run begins with a rough one in PBEsol, which in a charged cell gives a BRMIX warning, as it starts from neutral atoms. Every run is a single point at a structure that r²SCAN relaxed in our DFT code, in a cell that a learned potential had quenched. A defect's structure is a minimum from a search about one site. It needn't be the lowest there, nor its charge the stable one. The cell has one defect for about 100 O, and a uniform background cancels any charge. Its O are matched to the perfect film's by the least movement, which also names any vacant site, and a distance from the defect is from the nearest of that site and its H. r²SCAN and LAK are meta-GGAs, and HSE06 is a screened hybrid. A quadrupole coupling, as NMR sees it, is C_Q = eQV_zz/h, where V_zz is the largest principal value in size of the electric field gradient at the nucleus, with the atoms at rest and no spin. η is that tensor's asymmetry, from 0 to 1, and near 1 the sign of C_Q means little. Q is 2.85783 for ²H, −25.58 for ¹⁷O, 772 for ¹¹⁵In, 107 for ⁷¹Ga and 122 for ⁶⁷Zn, in mb (Pyykkö, Mol. Phys. 116, 1328, 2018), the last good to 8%. The cores are frozen, so their polarisation is left out. The atoms described are any H, any hydroxyl's O, the nearest metal to any H on metal and, where electrons are trapped, the nearby metal or pair of metals whose spheres gain most s electrons in r²SCAN. Beside an H, those must also match the metals that hold the electrons in our DFT code. If that leaves no O or no metal, the most changed one is added, which is that within 4 Å whose 1s level the defect moves most, up or down. In, Ga and Zn count as bonded to O within 2.65, 2.35 and 2.5 Å, and to H within 2.45, 2.2 and 2.25, and H to O within 1.3.", "film's_making": "The film is modelled by 7 cubic, periodic and stoichiometric cells of 180 atoms, with no surface and no hydrogen of their own. A learned potential cooled each from a melt, at 30 K/ps from 1,900 to 700 K, at no pressure. Most compositions were cooled more slowly, but those like this one then tend to crystallise. 5 more of this film's cells were dropped for beginning to crystallise. r²SCAN relaxed the cells to zero pressure, though a cube keeps a shear stress of about 1 GPa, and aged them: it put a vacancy (neutral, and +2) or a proton at each O, or a hydride beside each metal atom, relaxed, undid that and relaxed again, and kept any form that was over 0.04 eV lower with no O–O or metal–metal bond. A wider search can still find lower ones. A sputtered or ALD film isn't made so, and its structure may differ.", "known_errors": "Against PySCF's r²SCAN with all electrons in 11 small molecules, the gradients at In, Ga and Zn were on average 10 to 12% too small with the usual potentials, and 2 to 4% with semicore ones, which free the next s and p shells. With either they were about 4% too small at O, and 3% too large at H. In four cells of amorphous InGaZnO₄, semicore potentials raised In's by 10%, Ga's by 9% and Zn's by 4%. No value here is corrected for that. In five defects' cells with the usual potentials, a cutoff of 600 eV or four k-points moved an element's in r²SCAN by under 1% on average. No larger cell was tried, and no second code has repeated a film.", "lab_check": "Against seven measured couplings of Zn, Ga and O in crystalline oxides and hydroxides, r²SCAN's median miss was 20%, which misses our bar of 15%, LAK's 20% and HSE06's 18%. r²SCAN's were 20 to 26% too small at three Ga, 43% at the one Zn, and up to 17% too large at three O. With semicore potentials, which we tried afterwards, its median miss was 18%. We found none at In or H, or in a film.", "series": "Quadrupole couplings: oxygen vacancies in amorphous In₂O₃", "cell": {"name": "cell 5, site 153", "atoms_with_no_defect": "In72 O108", "side_Å": 13.43, "film's_density_g/cm³": 6.77}, "charge": "+2", "metals_about_the_vacant_site_in_the_perfect_film": "In4", "atoms_within_4_Å_of_the_defect_or_described_below,_by_their_numbers_in_this_cell,_xyz_in_Å": "the vacant site: 0.00 0.00 0.00; O 88: -0.75 -1.31 -0.10; In 43: -0.29 -1.08 2.08; In 63: -2.34 -0.04 -0.38; In 20: 1.46 1.75 0.81; O 178: 0.60 2.24 -1.00; In 3: 0.06 -1.42 -2.09; O 141: -1.94 0.35 1.82; O 82: 1.86 -0.15 -1.95; O 132: 1.03 0.51 2.51; O 98: 1.54 -2.14 1.46; In 21: 2.76 -1.36 -0.13; O 106: -1.78 -0.34 -2.65; O 104: 3.22 0.49 0.80; O 177: -0.18 3.05 1.40; O 116: 1.49 -2.81 -1.21; In 40: 2.05 1.97 -2.47; In 71: -0.80 3.69 -0.51; O 81: -3.47 1.53 -1.12", "nuclei": [{"nucleus": "¹⁷O of atom 178", "is": "the most changed O within 4 Å", "neighbours_(and_how_many_O_each_metal_has)": "In at 2.06 Å (5 O), In at 2.08 Å (5 O), In at 2.08 Å (5 O)", "from_the_defect_Å": 2.52, "in_the_perfect_film": "In at 2.03 Å (5 O), In at 2.05 Å (5 O), In at 2.09 Å (6 O)", "moved_from_there_Å": 0.67, "in_the_perfect_film_in_r²SCAN": {"C_Q_MHz": 4.57, "η": 0.33}, "C_Q_MHz": {"r²SCAN": 4.04, "LAK": 3.57, "HSE06": 4.38}, "η": {"r²SCAN": 0.47, "LAK": 0.54, "HSE06": 0.44}}, {"nucleus": "¹¹⁵In of atom 20", "is": "the most changed metal within 4 Å", "neighbours": "O at 2.06, 2.10, 2.15, 2.17 and 2.18 Å; nearest metal In at 2.93 Å", "from_the_defect_Å": 2.42, "in_the_perfect_film": "O at 2.09, 2.17, 2.17, 2.21, 2.22 and 2.23 Å; nearest metal In at 3.00 Å", "moved_from_there_Å": 0.25, "in_the_perfect_film_in_r²SCAN": {"C_Q_MHz": -140, "η": 0.47}, "C_Q_MHz": {"r²SCAN": -258, "LAK": -254, "HSE06": -276}, "η": {"r²SCAN": 0.94, "LAK": 0.94, "HSE06": 0.92}}], "other_atoms_within_4_Å": {"columns": "the atom (and its neighbours), its distance from the defect in Å, C_Q in MHz in the perfect film in r²SCAN, the same here in r²SCAN, LAK and HSE06, and η here in r²SCAN", "rows": ["O 88 (In3, was In4) 1.52 -2.55 3.52 3.04 3.91 0.15", "In 43 (6 O) 2.37 178 -104 -104 -110 0.77", "In 63 (5 O, was 6 O) 2.37 -173 -392 -387 -416 0.89", "In 3 (6 O) 2.53 174 185 183 196 0.25", "O 141 (In4) 2.68 2.04 1.84 1.80 1.90 0.73", "O 82 (In4) 2.70 -2.99 -3.25 -3.12 -3.43 0.24", "O 132 (In4) 2.76 3.14 3.93 3.69 4.14 0.26", "O 98 (In4) 3.01 -1.13 0.55 0.50 0.62 0.37", "In 21 (6 O) 3.08 153 149 147 157 0.94", "O 106 (In4) 3.20 3.96 3.40 3.29 3.52 0.14", "O 104 (In4) 3.35 1.89 2.04 1.96 2.15 0.21", "O 177 (In4) 3.36 2.22 2.30 2.21 2.39 0.06", "O 116 (In4) 3.40 1.14 -1.32 -1.32 -1.30 0.19", "In 40 (5 O) 3.76 149 265 262 278 0.11", "In 71 (5 O) 3.81 178 198 196 208 0.28", "O 81 (In3) 3.95 4.55 4.44 4.11 4.71 0.63"]}, "run_times": ["r²SCAN ground state, with core levels and field gradients, in VASP, 2 runs (179 to 180 atoms): 880 to 911 s each on 16 vCPUs (AMD EPYC, Intel Xeon).", "LAK ground state, with core levels and field gradients, in VASP (179 atoms): 814 s on 16 vCPUs (AMD EPYC).", "HSE06 ground state, with core levels and field gradients, in VASP (179 atoms): 2,670 s on 16 vCPUs (AMD EPYC)."]}